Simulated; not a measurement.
{"formula": "HgCd2Se2S", "space_group": "Cmc2_1", "property": "point defect", "of": {"defect": "Yb on Hg's site"}, "method": {"name": "r²SCAN+rVV10 supercell at one k-point, searched from several starting structures in PBEsol, corrected for its size, and set against HSE06's band edges", "program": "VASP 6.6.1, with our DFT code for the band edges and the permittivity, and pydefect 0.10.1 for the correction", "known_error": "Levels of a 4f shell weren't checked against measurement, but in r²SCAN Eu's lay 1.1 and 2.9 eV nearer the valence band, in two crystals, than an empirical model of spectra puts them; formation energies were 0.5 eV off for Schottky and Frenkel pairs, nearly all in halides, and a like calculation of neutral oxygen vacancies was 0.8 eV off."}, "notes": ["Charges from +2 to −2 were calculated, in a supercell of 48 atoms whose images lie 10.2 Å apart. There, at one mean-value k-point, away from Γ, VASP relaxed 16 defect structures with PBEsol, and then, with r²SCAN+rVV10, the best at each charge that the defect held. A relaxation stops, often at its first step in the second functional, once it is predicted to gain under 4 meV more in the first or 8 meV in the second, and that gain is counted. One that runs out of steps may have up to 50 meV left. The size correction (after Kumagai and Oba) uses a static permittivity of 11.9 to 12.7 by axis.", "An electron that might trap itself beside it wasn't sought. Only the nearest neighbours are listed, so longer bonds may be left out.", "The remaining notes are on the crystal's structure and ground state.", "Without spin–orbit coupling, a narrow gap in r²SCAN+rVV10 of a compound of Sb, Te, Hg or Tl can be too wide as well as too narrow."], "caution": "Some of these results are doubtful; see the notes after them.", "values": {"stable_charges": null, "transition_levels": null, "formation_energy_with_fermi_level_at_valence_band_top_eV": null, "formation_energy_with_fermi_level_in_mid_gap_eV": null}, "structure": {"cell": {"a": 12.792, "b": 7.381, "c": 6.971}, "sites": [["Hg", "4a", 0, 0.1589, 0], ["Cd", "8b", 0.162, 0.328, 0.4823], ["Se", "8b", 0.166, 0.3331, 0.8616], ["S", "4a", 0, 0.1644, 0.3664]], "relaxed_in": "r²SCAN+rVV10", "starting_structure": "a calculated one from the Alexandria database"}, "ground_state": {"method": "r²SCAN+rVV10", "program": "our DFT code", "energy_above_hull_meV_per_atom": 29, "magnetic_order": "none"}, "notes_on_the_results": {"notes": ["The band edges are HSE06's, by our DFT code, 1.2 eV apart. Aligned by the mean electrostatic potential, HSE06's valence-band top lies 0.29 eV below r²SCAN+rVV10's, and its conduction-band bottom 0.26 eV above r²SCAN+rVV10's, whose gap is 0.64 eV with the supercell's settings. These values leave out spin–orbit coupling, which narrows the ground state's gap by 0.07 eV. Unless it is said below, a deep level stays put while those edges move, so its depth changes by that edge's shift.", "The defect's levels aren't settled, since at a charge of +2, +1 and −2 a run didn't finish or didn't settle.", "The study goes on without counting those runs of the defect, so none of the numbers below is settled. As the Fermi level rises through the gap, the defect's charge goes from +1 to 0. (+1/0) lies 0.83 eV above the valence-band top and 0.37 eV below the conduction-band bottom.", "At a charge of 0, it has 2 S at 2.64 Å and 2 Se at 2.75 Å, where Hg had 2 S at 2.56 Å and 2 Se at 2.66 Å. At a charge of +1, with one unpaired electron and 69% of the atoms' spin on one Yb, it has 2 S at 2.60 Å and 2 Se at 2.71 Å, where Hg had 2 S at 2.56 Å and 2 Se at 2.66 Å.", "Formation energy, not settled: 0.74 eV with the Fermi level in mid-gap (0.14 eV at the valence-band top and 0.96 eV at the conduction-band bottom), under the conditions of growth that favour the defect most, with chemical potentials, counted from the elements at 0 K, of −4.48 eV for Yb and 0.00 eV for Hg, in equilibrium with elemental Hg, solid CdS from the Materials Project, solid CdSe from the Materials Project, solid HgSe from the Materials Project and solid Yb₃S₄ (structure by analogy). These energies put the crystal 29 meV per atom above its competing phases of other formulas, which is within the functional's error, so it is taken as level with them, which narrows the chemical potentials' range or fixes them.", "At a charge of 0 the defect can capture a hole from the valence-band top, which frees 0.83 eV. Its luminescence isn't settled, since its levels aren't, so these numbers are only for information. The atoms then move, by 0.8 amu^½ Å in mass-weighted distance, and give 0.10 eV to phonons, so the emission peaks at 0.73 eV. Of that relaxation, 0.07 eV is the correction for the cell's size, mostly for the ions' polarisation beyond it. The motion and its forces are only those within the cell. They relax too little within the cell for the phonons' energy to be told from noise, but by a classical estimate the band is 0.17 eV wide at half its height at 300 K. As it came, that energy is 25 meV, for a Huang–Rhys factor of 3.8, which is only for information. The two states' parabolas cross 1.4 eV up, which is the classical barrier to capture without light. Any error in HSE06's gap passes into these energies.", "At a charge of +2, +1, 0 and −2 at least one starting structure didn't settle, or rearranged the whole cell, and is left out. Where Yb has a partly filled d or f shell, its levels are less sure, since r²SCAN misplaces such a shell. Spin–orbit coupling is left out, though it is strong in the f shell of Yb. Not every starting structure settled in the search for a distortion that traps a hole at a charge of 0, so a lower state at a charge of +1 may have been missed."]}, "run_times": {"this_property": ["Our DFT code, r²SCAN single point, 2 runs (12 atoms): 11 s (36 k-points) and 65 s (120 k-points) on 4 vCPUs.", "Our DFT code, r²SCAN single point with band energies (12 atoms, 72 k-points, bands at 84 k-points): 24 s on 16 vCPUs (AMD EPYC).", "Our DFT code, r²SCAN single point with band energies, 2 runs (12 atoms, bands at 4 k-points): 29 s (64 k-points) and 42 s (72 k-points) on 4 vCPUs.", "Our DFT code, HSE06 single point (12 atoms, 60 k-points): 2.4 min on 16 vCPUs (AMD EPYC).", "Our DFT code, r²SCAN DFPT Γ-point phonons, permittivity and Born charges with their ground state (12 atoms, 120 k-points, further k-points of its own for the field's response): 3.2 min on 16 vCPUs (AMD EPYC).", "pydefect, finite-size charge corrections, 15 runs: 2 s each on 4 vCPUs, summing to 30 s.", "Its runs, timed or not, include those on the perfect crystal, and any on an element, but not those behind its hull of competing phases."]}}